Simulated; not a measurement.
{"formula": "LaCoZn2Ga", "space_group": "P4/mmm", "property": "electric field gradients and quadrupole couplings", "method": {"name": "r²SCAN", "program": "dft", "known_error": "In our tests on 74 crystals, none a known magnet or with a U, 83 quadrupole couplings lay typically 10% from the measured ones, but small ones can be far off, and in four salts with nearly degenerate d orbitals Fe's Mössbauer splittings were mostly 1.6 to 3 times too large."}, "notes": ["The gradients are for atoms at rest. Vzz is the tensor's principal value of largest size. A coupling is the size of eQVzz/h, for the isotope's tabulated quadrupole moment Q (Stone, IAEA, INDC(NDS)-0833, 2021).", "The gradients are those of the magnetic state, whose order, uneven filling of the orbitals or slight distortion can give a site a gradient or an asymmetry that the structure's symmetry forbids. Where it makes a site's atoms differ, the largest is given. An NQR line leaves out the hyperfine field of that order, which would split it.", "The remaining notes are on the crystal's structure and ground state.", "r²SCAN puts the magnetic metals Cr, Fe and Co too low in energy beside many of their compounds, so one that has been made can seem unstable, most of all where that element is among its competing phases.", "r²SCAN can give a metal moments that are too large, or that the real one lacks, and can choose the wrong order."], "caution": "Some of these results are doubtful; see the notes after them.", "structure": {"cell": {"a": 4.606, "c": 4.52}, "sites": [["La", "1a", 0, 0, 0], ["Co", "1d", 0.5, 0.5, 0.5], ["Zn", "2e", 0, 0.5, 0.5], ["Ga", "1c", 0.5, 0.5, 0]], "relaxed_in": "r²SCAN", "starting_structure": "a calculated one from the Alexandria database"}, "values": {"sites": {"La": {"Vzz_1e21_V_per_m2": -0.77, "asymmetry": 0.0, "isotope": "139La", "quadrupole_coupling_size_MHz": 3.85, "highest_NQR_line_MHz": 0.825}, "Co": {"Vzz_1e21_V_per_m2": 1.56, "asymmetry": 0.0, "isotope": "59Co", "quadrupole_coupling_size_MHz": 15.8, "highest_NQR_line_MHz": 3.39}, "Zn": {"Vzz_1e21_V_per_m2": -9.6, "asymmetry": 0.13, "isotope": "67Zn", "quadrupole_coupling_size_MHz": 28.3, "highest_NQR_line_MHz": 8.46}, "Ga": {"Vzz_1e21_V_per_m2": -13.9, "asymmetry": 0.0, "Vzz_axis": "along c (towards a neighbouring Co)", "isotope": "69Ga", "quadrupole_coupling_size_MHz": 57.4, "highest_NQR_line_MHz": 28.7}}}, "ground_state": {"method": "r²SCAN", "program": "dft", "energy_above_hull_meV_per_atom": 131, "magnetic_order": "ferromagnetic"}, "notes_on_the_results": {"notes": ["By Löwdin's projections, Ga's p orbital along the axis of Vzz holds 0.99 electrons, and the two across it 0.84 each on average. These counts move charge from anions to cations, so they compare only between sites with like neighbours, and to about 0.03 electron. In our tests an imbalance of under 0.2 electron followed the gradient poorly.", "At La, Co and Zn, a coarser mesh of k-points may change the gradient by up to a quarter, or by 0.04 × 10²¹ V/m² where it is small."]}, "run_times": {"this_property": ["r²SCAN single point with electric field gradients (5 atoms, 4,050 k-points, spin-polarised): 51 s on 16 vCPUs (AMD EPYC).", "r²SCAN single point with electric field gradients (5 atoms, 1,936 k-points, spin-polarised): 83 s on 4 vCPUs (AMD EPYC).", "r²SCAN single point (5 atoms, 896 k-points, spin-polarised): 45 s on 4 vCPUs (AMD EPYC).", "Together these used 22 vCPU-minutes."]}}